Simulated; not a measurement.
{"step": "Ru(cyclo[C(CH2CH3)CCHCHCH])* → Ru* + cyclo[C(CH2CH3)CCHCHCH]*", "face": "Ru(10-15)", "about": "Part of a network of reactions for the thermal atomic layer deposition of Ru on itself. The slab was cut from the crystal at rev-vdW-DF2's lattice (a = 2.711, c = 4.276 Å), and is 7.2 Å thick, with its lowest 50% of atoms held. It has narrow (0001) terraces, between steps of both close-packed sorts. In rev-vdW-DF2's tests of this slab with Cl, CO and an adatom, a finer k-mesh than the energies' moved an energy of adsorption by up to 0.01 eV (0.6%), a wider cell (where the site was the same) by 0.01 eV (0.6%), and more held layers by 0.13 eV (7.0%), where the percentages are of those energies' mean size.", "method": "Plane-wave PAW DFT in our DFT code. rev-vdW-DF2 made the structures and vibrations, from starts that learned potentials proposed, and r²SCAN+rVV10, optB88-vdW and RPBE are single points on those structures. optB88-vdW is close kin to rev-vdW-DF2, so their agreement shows little, and RPBE has no dispersion, so it binds large fragments too weakly. A star marks what is adsorbed. Each fragment is alone in its cell on a clean face, where a film that grows is crowded and rough. Energies are electronic, with no zero-point energy unless they say so. The slab is Ru80, with its lowest 40 atoms held, in a cell of 1.35 nm² by 25 Å, with a dipole correction. Its k-mesh is 2×2 shifted for structures and 3×3 for energies, which are extrapolated from a Gaussian smearing of 0.2 eV. Each energy had a search for lower electronic states. rev-vdW-DF2's also tested for a magnet, and the other methods have spin only where it found one. Wavenumbers are with the slab held still, so by the reduced mass the stretch of a bond to one of its atoms is too low, by up to about half where that atom is much the lighter. Reactants and products are each at their lowest found, and apart, from runs that aren't among those timed here. Atoms count as bonded within 1.22 times the sum of their covalent radii plus 0.1 Å, and hollows of different stacking aren't told apart.", "search": "The learned potential PET-MAD began 32 scans, and refined the lowest, which it also tried at 24 other places. Another learned potential climbed from 32 copies of the lowest tops. A second search began from a low pose of Ru(cyclo[C(CH2CH3)CCHCHCH])* that DFT had relaxed. DFT tried 4 of the lowest paths, and a lower one may exist. Moves between sites and conformers are taken to be faster than the step. One calculator jumped between all these structures, which is the likely cause of any warning on its trajectory's energy.", "known_errors": ["Against 15 barriers of small molecules on Ru, Rh, Ir and NiAl, derived from measurements (three are those of functionals that match molecular beams, one of them RPBE), the mean absolute error was 0.41 eV (46% of the mean size) in rev-vdW-DF2, 0.50 (55%) in r²SCAN+rVV10, 0.35 (39%) in optB88-vdW and 0.16 (18%) in RPBE. On average rev-vdW-DF2 put the 7 from the gas 0.56 eV (77%) too low, the 5 splittings on the surface 0.29 eV (31%) too low and the 3 recombinations 0.28 eV (22%) too high. In rev-vdW-DF2, 29 differences between them of over 0.2 eV (0.87 on average) were 58% off, and 86% had the right sign. So rev-vdW-DF2 missed our pass mark (0.2 eV and 25%, with differences under 50% off and 85% right in sign). RPBE met it. Trends between faces are barely tested. No measured case had a halogen, a precursor or a large ligand, or was on Mo or a silicide.", "In all 26 whole reactions that were checked against tabulated enthalpies (of metal halides, carbonyls and RuO₄), all four methods put the way from the gaseous precursor to the film too far uphill, by a mean 1.6 to 1.9 eV a molecule (47% to 57% of the mean size). Their spread doesn't show this error, and how it's shared among the steps is unknown.", "A random 162 steps were searched again on PET-MAD alone, about three times as hard and from another seed. In rev-vdW-DF2 its top was over 0.1 eV lower (about 14% of a typical barrier) in 24, and that much higher in 11. Only 10 of the lower ones were converged saddles that lead to the products, and those were at most 0.5 eV lower.", "As a test of the program alone, VASP made r²SCAN+rVV10 single points on the same structures for 1099 steps of smaller fragments without spin. Its barriers differed from our DFT code's by a mean 0.004 eV (0.6% of their mean size), and by at most 0.03."], "outcome": "On the lowest proposed path DFT found no saddle, and its products relaxed straight back to the reactants. The path may rise further, so the barrier is a lower bound for it. The top is no stationary point: DFT relaxed it with its reacting coordinates held where PET-MAD's path was highest, and with springs on any other bond within the adsorbate that was about to part.", "top_above_the_reactants_eV": {"rev-vdW-DF2": 0.75, "r²SCAN+rVV10": 0.88, "optB88-vdW": 0.69, "RPBE": 0.53, "range": "0.35 eV, 49% of their mean size (0.19 eV without RPBE)"}, "reaction_energy_eV": {"rev-vdW-DF2": 0.02, "r²SCAN+rVV10": -0.03, "optB88-vdW": 0.11, "RPBE": 0.3, "range": "0.33 eV, 287% of their mean size (0.14 eV without RPBE)", "signs": "too near zero to tell"}, "rates": {"about": "By transition-state theory, at kT/h over the highest in free energy of the top and the two sides, with no tunnelling, diffusion or count of equivalent paths. Where two fragments meet, a constant is per site, and is to be multiplied by both coverages. The adsorbate's atoms vibrate harmonically on a rigid slab, with imaginary modes and those under 50 cm⁻¹ raised to that, which understates the entropy of what is loosely bound.", "°C": [200, 300, 400], "forward": {"rev-vdW-DF2_zero_point_change_to_the_top_eV": -0.02, "rev-vdW-DF2_prefactor_over_the_top_at_300_°C_per_s": "1.1e+13", "log10_rate_constant_per_s": {"rev-vdW-DF2": [5.2, 6.6, 7.6], "r²SCAN+rVV10": [3.9, 5.5, 6.6], "optB88-vdW": [5.8, 7.1, 8.0], "RPBE": [7.5, 8.5, 9.2], "range": [3.6, 3.0, 2.6], "range_without_RPBE": [1.9, 1.6, 1.4]}}, "backward": {"rev-vdW-DF2_zero_point_change_to_the_top_eV": 0.03, "rev-vdW-DF2_prefactor_over_the_top_at_300_°C_per_s": "1.1e+13", "log10_rate_constant_per_s": {"rev-vdW-DF2": [5.0, 6.4, 7.4], "r²SCAN+rVV10": [3.0, 4.8, 6.0], "optB88-vdW": [6.4, 7.6, 8.4], "RPBE": [10.2, 10.8, 11.1], "range": [7.2, 6.0, 5.1], "range_without_RPBE": [3.4, 2.8, 2.4]}}}, "in_rev-vdW-DF2": {"apart": {"Ru(cyclo[C(CH2CH3)CCHCHCH])*": "Ru to 5 Ru; C to 1 Ru (×5)", "Ru*": "Ru to 5 Ru", "cyclo[C(CH2CH3)CCHCHCH]*": "C to 2 Ru (×2); C to 3 Ru; C to 1 Ru (×2)"}, "along_the_path": {"before": {"eV_against_the_top_on_the_structures_mesh": -0.74, "parting_Ru1–C10_Å": 2.08, "bonded": "Ru to 5 Ru; C to 1 Ru (×5)"}, "top": {"eV_against_the_top_on_the_structures_mesh": 0.0, "parting_Ru1–C10_Å": 2.79, "bonded": "Ru to 5 Ru; C to 1 Ru (×5)"}}, "at_the_top": {"bonds_to_the_slab_Å": {"Ru1–Ru(s)": [2.5, 2.5, 2.58, 2.58, 2.63], "C9–Ru(s)": [2.16], "C10–Ru(s)": [2.07], "C11–Ru(s)": [2.16], "C13–Ru(s)": [2.49], "C15–Ru(s)": [2.43]}, "own_bonds_Å": {"C2–C6": 1.52, "C6–C9": 1.51, "C9–C10": 1.49, "C10–C11": 1.48, "C11–C13": 1.44, "C9–C15": 1.44, "C13–C15": 1.43}, "bader_charge_e": -0.52, "bader_charges_e": {"Ru1": 0.02, "C2": 0.03, "C6": 0.06, "C9": -0.12, "C10": -0.3, "C11": -0.14, "C13": -0.1, "C15": -0.11}, "work_function_eV": {"clean": 4.87, "with_it": 4.23}, "d_band_centre_of_the_bonded_atoms_when_clean_eV": -1.42, "largest_move_of_a_slab_atom_Å": 0.11, "wavenumbers_cm-1": "86i 60 93 110 126 139 143 167 195 218 243 315 351 444 533 581 657 705 735 742 774 838 848 957 962 1009 1012 1038 1046 1146 1176 1216 1268 1295 1336 1341 1364 1377 1405 1428 2716 2769 2890 2973 3028 3085 3091 3105", "structure_Å": "Ru1 0.00 0.00 0.59; C2 -3.80 3.22 2.90; H3 -4.41 2.87 3.75; H4 -4.53 3.53 2.11; H5 -3.25 4.12 3.19; C6 -2.84 2.14 2.41; H7 -2.16 1.86 3.24; H8 -2.17 2.55 1.62; C9 -3.48 0.87 1.91; C10 -2.66 -0.26 1.38; C11 -3.29 -1.50 1.90; H12 -2.74 -2.41 2.15; C13 -4.58 -1.14 2.42; H14 -5.28 -1.81 2.93; C15 -4.70 0.28 2.42; H16 -5.50 0.82 2.93; Ru(s) -0.25 1.39 -1.46; Ru(s) 0.05 -1.41 -1.47; Ru(s) -2.31 -0.25 -0.65; Ru(s) 1.93 1.55 -0.12; Ru(s) 2.22 -1.09 -0.12; Ru(s) -4.60 0.89 0.07; Ru(s) -4.33 -1.83 0.05"}}, "notes": ["Another path has a saddle in rev-vdW-DF2, at +1.14 eV from this top."], "doubts": ["Some of these results are doubtful; see the notes after them."], "notes_on_the_results": {"doubts": ["Ru(cyclo[C(CH2CH3)CCHCHCH])* has a ring that lies on the slab, and holds its Ru by only one carbon, so it's well on the way to splitting."]}, "run_times": ["a search for a fragment's poses with the learned potential PET-MAD (96 atoms): 1,224 s on 16 vCPUs (AMD EPYC).", "a search for a step's saddles with the learned potential PET-MAD, 2 runs (96 atoms): 724 to 3,899 s each on 16 vCPUs (AMD EPYC, Intel Xeon).", "rev-vdW-DF2 search for a saddle and its ends in our DFT code, with the learned potential PET-MAD choosing the steps, 3 runs (96 atoms): 1,356 to 2,535 s each on 16 vCPUs (AMD EPYC).", "rev-vdW-DF2 relaxation of a slab in our DFT code (80 atoms): 45 s on 16 vCPUs (AMD EPYC).", "rev-vdW-DF2 single point on a slab in our DFT code, with a search for lower electronic states, 3 runs (80 to 96 atoms): 31 to 423 s each on 16 vCPUs (AMD EPYC).", "r²SCAN+rVV10 single point on a slab in our DFT code, with a search for lower electronic states, 2 runs (80 to 96 atoms): 170 to 334 s each on 16 vCPUs (AMD EPYC).", "optB88-vdW single point on a slab in our DFT code, with a search for lower electronic states, 2 runs (80 to 96 atoms): 45 to 71 s each on 16 vCPUs (AMD EPYC).", "RPBE single point on a slab in our DFT code, with a search for lower electronic states, 2 runs (80 to 96 atoms): 39 to 83 s each on 16 vCPUs (AMD EPYC, Intel Xeon).", "searches for saddles and their ends with a learned potential, and not DFT (96 atoms): 50 s on one shared H100.", "rev-vdW-DF2 force constants of an adsorbate by finite differences in our DFT code, 3 runs (96 atoms): 922 to 1,315 s each on 16 vCPUs (AMD EPYC, Intel Xeon)."]}